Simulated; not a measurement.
{"formula": "Ga7Se10", "space_group": "R32", "property": "point defect", "of": {"defect": "Cl on Se's site", "site": ["Se", "9d", 0.5861, 0, 0]}, "method": {"name": "r²SCAN+rVV10 supercell at one k-point, searched from several starting structures in PBEsol, corrected for its size, and set against HSE06's band edges", "program": "VASP 6.6.1, with our DFT code for the band edges and the permittivity, and pydefect 0.10.1 for the correction"}, "notes": ["Charges from +1 to −1 were calculated, in a supercell of 68 atoms whose images lie 13.3 Å apart. There, at one mean-value k-point, away from Γ, VASP relaxed twelve defect structures with PBEsol, and then, with r²SCAN+rVV10, the best at each charge that the defect held. A relaxation stops, often at its first step in the second functional, once it is predicted to gain under 4 meV more in the first or 8 meV in the second, and that gain is counted. One that runs out of steps may have up to 50 meV left. The size correction (after Kumagai and Oba) uses a static permittivity of 9.0 to 11.2 by axis. Of three sites it is on the one that is lowest at a charge of +1, by 0.51 and 0.72 eV in PBEsol. Its other charges were started only there, and on another site its levels may differ. Of the five sites that Se has, only three were calculated.", "The remaining notes are on the crystal's structure and ground state.", "The gap in r²SCAN+rVV10 is typically 20 to 30% too narrow, by our tests."], "caution": "Some of these results are doubtful; see the notes after them.", "structure": {"cell": {"a": 13.298, "c": 16.694}, "sites": [["Ga", "6c", 0, 0, 0.0733], ["Ga", "18f", 0.0047, 0.4179, 0.7494], ["Ga", "18f", 0.0794, 0.1938, 0.2713], ["Se", "6c", 0, 0, 0.3306], ["Se", "9d", 0.5861, 0, 0], ["Se", "9e", 0.1749, 0, 0.5], ["Se", "18f", 0.0311, 0.465, 0.393], ["Se", "18f", 0.0557, 0.8648, 0.1311]], "relaxed_in": "r²SCAN+rVV10", "starting_structure": "a guess, made by putting other elements into another crystal's structure, and relaxing or resizing it with learned potentials"}, "values": {"host_band_gap_eV": 2.55, "stable_charges": [1, -1], "further_charges_may_be_stable": true, "transition_levels": [{"charges": "+1/-1", "above_valence_band_eV": 1.72, "below_conduction_band_eV": 0.83}], "formation_energy_with_fermi_level_at_valence_band_top_eV": {"+1": -0.4, "0": 1.33, "-1": 3.04}, "formation_energy_with_fermi_level_in_mid_gap_eV": 0.88, "growth_for_these_energies": {"favours_the_defect": "most", "chemical_potentials_from_elements_at_0_K_eV": {"Cl": -1.8, "Se": -0.77}, "in_equilibrium_with": ["solid GaSe from the Materials Project", "solid Ga₂Se₃ from the Materials Project", "solid Ga₃Se₃Cl (structure by analogy)"]}, "capture_of_a_carrier": {"charge_before": -1, "captures": "hole", "zero_phonon_line_eV": 1.71, "relaxation_energy_eV": 0.68, "mean_phonon_energy_meV": 17, "huang_rhys_factor": 39.6, "classical_barrier_to_nonradiative_capture_eV": 0.39, "emission_peak_if_radiative_eV": 1.03, "emission_width_at_300_K_eV": 0.45}}, "ground_state": {"method": "r²SCAN+rVV10", "program": "our DFT code", "energy_above_hull_meV_per_atom": 3, "magnetic_order": "none"}, "notes_on_the_results": {"notes": ["Aligned by the mean electrostatic potential, HSE06's valence-band top lies 0.31 eV below r²SCAN+rVV10's, and its conduction-band bottom 0.25 eV above r²SCAN+rVV10's, whose gap is 1.99 eV with the supercell's settings. Unless it is said below, a deep level stays put while those edges move, so its depth changes by that edge's shift.", "The level (+1/−1) takes more than one electron at once, but there the charge 0 lies 0.01 eV higher, so near that a negative U isn't shown.", "At a charge of +1, it has 2 Ga at 2.38 Å, where Se had 2 Ga at 2.36 Å, and lies 0.4 Å off the site. At a charge of −1, it has 1 Ga at 2.22 Å, where Se had 2 Ga at 2.36 Å (of which 1 Ga is now 2.83 Å away), and lies 0.8 Å off the site.", "These energies put the crystal 3 meV per atom above its competing phases of other formulas, which is within the functional's error, so it is taken as level with them, which narrows the chemical potentials' range or fixes them.", "At a charge of −1 the defect can capture a hole from the valence-band top, which frees 1.71 eV. The atoms then move, by 6.3 amu^½ Å in mass-weighted distance, and give 0.68 eV to phonons, so the emission peaks at 1.03 eV. Of that relaxation, 0.08 eV is the correction for the cell's size, mostly for the ions' polarisation beyond it. The motion and its forces are only those within the cell. By the forces that set off that motion, the phonons' mean energy is 17 meV, and so the Huang–Rhys factor is 40. That makes the band 0.26 eV wide at half its height in the cold, and 0.45 eV at 300 K. The two states' parabolas cross 0.39 eV up, which is the classical barrier to capture without light. Any error in HSE06's gap passes into these energies. This capture is at the level (0/−1), 1.71 eV above the valence-band top and 0.85 eV below the conduction-band bottom. That isn't among the levels above, since the state at a charge of 0 misses being stable by 0.01 eV where it comes nearest. In that state, with one unpaired electron and 42% of the atoms' spin on one Ga, it has 2 Ga at 2.24 to 2.66 Å, where Se had 2 Ga at 2.36 Å, and lies 0.4 Å off the site. Stiff modes rule the phonons' mean energy, so the Huang–Rhys factor is a lower bound. The hole is taken from its band's edge, though by this method it first traps itself in this crystal, by 0.32 eV, which would lower the zero-phonon line by as much. In our tests in GaN, this method's emission peaks were 0.15 to 0.9 eV too low.", "Cl₂ is taken as no richer than at 1000 K and 1 bar, and all else is at 0 K. With the Fermi level less than 0.40 eV above the valence-band top its energy is below zero, so it would form until it had pushed the Fermi level back.", "Only the nearest neighbours are listed, so longer bonds may be left out. HSE06 often makes so wide a gap too narrow, by a few tenths of an eV or, in the widest, by over 2 eV, so levels may lie further from one edge or both than is given, and one just inside the true gap may be missed. The edges' error also passes into the formation energies of charged states, and of those with a shallow or localised carrier."], "on_the_method": {"known_error": "Twenty donors' levels were 0.15 eV from measured ones on average, but the seven deeper than 0.1 eV were 0.4 off and the worst 1.4; formation energies were 0.5 eV off for Schottky and Frenkel pairs, nearly all in halides, and a like calculation of neutral oxygen vacancies was 0.8 eV off."}}, "run_times": {"this_property": ["Our DFT code, r²SCAN single point (34 atoms, 3×3×3 k-mesh): 56 s on 4 vCPUs (AMD EPYC).", "Our DFT code, r²SCAN single point (34 atoms, 54 k-points): 32 s on 16 vCPUs (AMD EPYC).", "Our DFT code, r²SCAN single point with band energies, 2 runs (34 atoms, 3×3×3 k-mesh): 30 s (bands at 11 k-points) and 41 s (bands at 25 k-points) on 16 vCPUs (AMD EPYC).", "Our DFT code, HSE06 single point with band energies (34 atoms, 2×2×2 k-mesh, bands at 3 k-points): 4.3 min on 32 vCPUs (AMD EPYC).", "Our DFT code, r²SCAN single point with band energies (34 atoms, 3×3×3 k-mesh, bands at 4 k-points): 23 s on 16 vCPUs (AMD EPYC).", "Our DFT code, r²SCAN DFPT Γ-point phonons, permittivity and Born charges with their ground state (34 atoms, 3×3×3 k-mesh, further k-points of its own for the field's response): 6.1 min on 16 vCPUs (AMD EPYC).", "pydefect, finite-size charge corrections, 12 runs: 2 to 3 s each on 4 vCPUs, summing to 27 s.", "Its runs, timed or not, include those on the perfect crystal, and any on an element, but not those behind its hull of competing phases."]}}